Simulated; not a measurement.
{"formula": "V2Pd6Au", "space_group": "C2/m", "property": "altermagnetism and spin splitting", "method": {"name": "r²SCAN", "program": "dft", "known_error": "Its classing of a given order agreed with a second analysis for all 137 antiferromagnets in our tests, so it is as sure as the calculated order and structure."}, "notes": ["The values leave out spin–orbit coupling.", "The remaining notes are on the crystal's structure and ground state.", "r²SCAN can give a metal moments that are too large, or that the real one lacks, and can choose the wrong order."], "values": {"is_altermagnet": false, "largest_spin_moment_within_a_sphere_μB": 1.77}, "structure": {"cell": {"a": 8.778, "b": 3.893, "c": 8.287, "beta": 108.51}, "sites": [["V", "4i", 0.3254, 0, 0.7658], ["Pd", "4i", 0.0015, 0, 0.3316], ["Pd", "4i", 0.3312, 0, 0.4431], ["Pd", "4i", 0.3328, 0, 0.1114], ["Au", "2a", 0, 0, 0]], "relaxed_in": "r²SCAN", "starting_structure": "a calculated one from the Alexandria database"}, "ground_state": {"method": "r²SCAN", "program": "dft", "energy_above_hull_meV_per_atom": 10, "magnetic_order": "antiferromagnetic"}, "notes_on_the_results": {"notes": ["In the calculated order, spins are opposed in all of the V–V pairs at 3.89 Å and in all at 4.11 Å. The real crystal's pattern can be another.", "It isn't an altermagnet, since a translation takes one spin's atoms to the other's, which makes the two spins' bands the same at every k-point. None of the orders that were searched is one."]}}